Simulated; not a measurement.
{"formula": "C10H12MnN6O2Se2", "space_group": "P2_1/c", "property": "orbital make-up of the electronic states", "method": {"name": "r²SCAN+rVV10, with Löwdin's projections of the states", "program": "our DFT code", "known_error": "In our tests on 61 crystals, our DFT code and VASP agreed within 0.05 eV on a centre and 1 point on a share nine times in ten, but another choice of orbitals often changes a share by 10 to 60% of itself, and typically moves a centre by 0.1 eV, or by 0.3 for an early metal's d and 0.7 for a metal's p."}, "notes": ["Our DFT code projects the states on free atoms' orbitals, made orthogonal by Löwdin's method, and our own script averages over energy, so counts and shares are approximate.", "A shell's centre is the mean energy of the middle 80% of its filled states, over all its element's atoms, and its marks are the means around their 10% and 90% points. Its count includes its share of the bonds, so a formally empty shell has one too.", "What a shell has below the lowest energy that is counted, as in the 2s bands of N, O and F, is left out, so its count can be short.", "Energies are from the valence-band top, and states are counted down to −12 eV. A shell may have gaps between its marks, so its centre is a mean and needn't be a level. Weight in a distant band can pull a mark far out, and the centre too.", "The shares of the highest filled and the lowest empty state are means over any states that are degenerate with them. Those within 0.3 eV can differ, since a flatter band nearby can outweigh that state.", "The rest of the states lies in shells that aren't named, such as most elements' outer s, or in no orbital, as between the atoms. Most metals' empty p shells aren't projected on, so their neighbours' counts and shares take in part of that weight.", "These states are calculated without spin–orbit coupling, which would split Se 4p.", "The remaining notes are on the crystal's structure and ground state.", "Without a U, the gap in r²SCAN+rVV10 of a compound with moments on an open d shell can be several times too narrow.", "r²SCAN+rVV10 can choose the wrong magnetic order, or give one to a crystal that really has none."], "caution": "The crystal's structure or ground state is in some doubt; see the notes after the results.", "structure": {"cell": {"a": 9.109, "b": 9.346, "c": 10.525, "beta": 116.86}, "sites": [["Mn", "2a", 0, 0, 0], ["C", "4e", 0.0825, 0.1809, 0.4414], ["C", "4e", 0.2299, 0.2349, 0.6765], ["C", "4e", 0.253, 0.0088, 0.5869], ["C", "4e", 0.2945, 0.6482, 0.4414], ["C", "4e", 0.2989, 0.0995, 0.7027], ["O", "4e", 0.1406, 0.562, 0.7192], ["N", "4e", 0.1205, 0.2239, 0.0458], ["N", "4e", 0.1446, 0.0498, 0.456], ["N", "4e", 0.1872, 0.5912, 0.4542], ["H", "4e", -0.0058, 0.2142, 0.3353], ["H", "4e", 0.13, 0.5283, 0.8048], ["H", "4e", 0.2438, 0.6157, 0.7572], ["H", "4e", 0.2635, 0.1864, 0.2608], ["H", "4e", 0.3041, 0.598, 0.0978], ["H", "4e", 0.3868, 0.0671, 0.8087], ["Se", "4e", 0.4554, 0.7336, 0.4178]], "relaxed_in": "r²SCAN+rVV10", "starting_structure": "a measured one from the Crystallography Open Database"}, "values": {"filled_shells": {"Mn 3d": {"electrons_per_atom": 5.2, "centre_eV": -1.71, "lower_mark_eV": -5.1, "upper_mark_eV": -0.1}, "C 2p": {"electrons_per_atom": 2.4, "centre_eV": -6.07, "lower_mark_eV": -9.4, "upper_mark_eV": -3.3}, "O 2p": {"electrons_per_atom": 5.1, "centre_eV": -5.8, "lower_mark_eV": -9.1, "upper_mark_eV": -3.1}, "N 2p": {"electrons_per_atom": 3.4, "centre_eV": -4.98, "lower_mark_eV": -8.4, "upper_mark_eV": -2.1}, "H 1s": {"electrons_per_atom": 0.5, "centre_eV": -7.5, "lower_mark_eV": -9.8, "upper_mark_eV": -4.4}, "Se 4p": {"electrons_per_atom": 4.3, "centre_eV": -2.13, "lower_mark_eV": -6.3, "upper_mark_eV": -1.0}}, "shares_within_0.3_eV_of_the_valence_band_top_percent": {"Mn 3d": 67, "N 2p": 13, "O 2p": 6, "Se 4p": 3, "C 2p": 1, "H 1s": 1, "the rest": 9}, "shares_within_0.3_eV_of_the_conduction_band_bottom_percent": {"C 2p": 62, "N 2p": 32, "Mn 3d": 1, "Se 4p": 1, "the rest": 4}, "shares_of_the_highest_filled_state_percent": {"Mn 3d": 67, "N 2p": 14, "Se 4p": 3, "O 2p": 3, "C 2p": 1, "H 1s": 1, "the rest": 12}, "shares_of_the_lowest_empty_state_percent": {"C 2p": 61, "N 2p": 29, "Mn 3d": 6, "the rest": 4}}, "ground_state": {"method": "r²SCAN+rVV10", "program": "our DFT code", "energy_above_hull_meV_per_atom": 227, "magnetic_order": "antiferromagnetic", "kind_of_order_is_decided_in_this_method": false}, "notes_on_the_results": {"notes": ["The remaining notes are on the crystal's structure and ground state.", "Its volume ends 5% smaller than in the measured structure from which it began. The calculation leaves out thermal and zero-point expansion.", "The magnetic order is undecided, since the lowest states are too close to rank with confidence. The spins lie 7.0 Å or more apart and hardly couple, so they would be paramagnetic at all but the lowest temperatures."]}, "run_times": {"this_property": ["Our DFT code, r²SCAN+rVV10 single point with density of states (66 atoms, 3×3×3 k-mesh, 252-point k-mesh for the density of states, spin-polarised): 14 min on 16 vCPUs (Intel Xeon)."]}}